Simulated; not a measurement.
{"formula": "SnTe", "space_group": "Fm-3m", "property": "the elastic constants, and the bulk, shear and Young's moduli, in a hybrid", "method": {"name": "small strains in a hybrid, starting from the crystal as relaxed in B3LYP", "program": "dft", "run_in": "B3LYP", "as_run": ["The DFT code strained the relaxed crystal in B3LYP. Its stresses are corrected for a coarse k-mesh by runs of r²SCAN."], "in_general": "The crystal is strained slightly along each independent direction, in the hybrid that relaxed it and its own magnetic order. Each cell's atoms are relaxed on a coarse k-mesh, and r²SCAN's change of stress on a fine one corrects for that, except in a magnetic or correlated insulator, or where a strain nearly closes r²SCAN's gap. The moduli are Hill's means at 0 K. The DFT code relaxes the crystal and each strained cell's atoms, and gives the stresses. Our own scripts combine them and fit the constants."}, "notes": ["The DFT code strained the relaxed crystal in B3LYP. Its stresses are corrected for a coarse k-mesh by runs of r²SCAN."], "structure": {"cell": {"a": 6.532}, "sites": [["Sn", "4a", 0, 0, 0], ["Te", "4b", 0.5, 0.5, 0.5]], "relaxed_in": "B3LYP", "starting_structure": "a measured one from the Crystallography Open Database"}, "values": {"bulk_modulus_in_GPa": 37, "shear_modulus_in_GPa": 26, "Young's_modulus_in_GPa": 64}, "notes_on_the_results": {"notes": ["Elastic constants in GPa (atoms relaxed under strains of about 1%): C₁₁ = 96.5, C₁₂ = 6.7, C₄₄ = 18.2.", "A polycrystal, by Hill's mean: bulk modulus 36.6 GPa, shear modulus 26.4 GPa, Young's modulus 63.8 GPa, Poisson's ratio 0.21.", "Held at the hybrid's lattice and not its own, and with its atoms relaxed, r²SCAN gives a bulk modulus of 31.2 GPa and a shear modulus of 25.9 GPa."]}, "run_times": {"this_calculation": ["r²SCAN relaxation in a fixed cell for the elastic constants (2 atoms, 18×18×18 k-mesh, 1 step): 18 s on 4 vCPUs (AMD EPYC).", "r²SCAN relaxation in a fixed cell for the elastic constants, 2 runs (2 atoms, 18×18×18 k-mesh, 1 step): 8 to 18 s each on 16 vCPUs (AMD EPYC).", "B3LYP relaxation in a fixed cell for the elastic constants, 2 runs (2 atoms, 5×5×5 k-mesh, 1 step): 17 s each on 16 vCPUs (AMD EPYC).", "r²SCAN single point for the elastic constants, 4 runs (2 atoms): from 3 s (5×5×5 k-mesh) to 38 s (18×18×18 k-mesh) on 4 vCPUs (AMD EPYC), summing to 71 s.", "Together these used 22 vCPU-minutes."]}}